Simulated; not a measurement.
{"formula": "LiZrCoSn", "space_group": "F-43m", "property": "band gap under pressure", "method": {"name": "r²SCAN, from cells of slightly less and more volume with the shape and atoms relaxed, at 0 K", "program": "dft", "known_error": "In our tests of r²SCAN on nine mostly stiff crystals without moments, the gap's dE/d ln V was on average 1.0 eV from the measured one and its dE/dP 7 meV per GPa, though a soft crystal's error per GPa can be many times that."}, "notes": ["The slopes leave out spin–orbit coupling, which can change them.", "The remaining notes are on the crystal's structure and ground state.", "In an intermetallic compound, boride, carbide or silicide of a transition metal, the gap in r²SCAN can be too wide as well as too narrow."], "structure": {"cell": {"a": 6.263}, "sites": [["Li", "4a", 0, 0, 0], ["Zr", "4c", 0.25, 0.25, 0.25], ["Co", "4b", 0.5, 0.5, 0.5], ["Sn", "4d", 0.75, 0.75, 0.75]], "relaxed_in": "r²SCAN", "starting_structure": "a calculated one from the Open Quantum Materials Database"}, "values": {"gap_slope_with_pressure_meV_per_GPa": 12.0, "gap_slope_with_log_volume_eV": -1.52, "least_direct_gap_slope_with_log_volume_eV": -1.94, "hydrostatic_bulk_modulus_GPa": 127}, "ground_state": {"method": "r²SCAN", "program": "dft", "energy_above_hull_meV_per_atom": 0, "band_gap_eV": 1.13, "band_gap_with_spin_orbit_eV": 1.13, "magnetic_order": "none"}, "notes_on_the_results": {"notes": ["With 2% less and more volume (steps of 0.02 in ln V), and the shape and atoms relaxed, the pressure changes by +2.65 and −2.43 GPa, which is a bulk modulus of 127 GPa.", "The r²SCAN gap changes by +31 meV when squeezed and by −30 meV when stretched, so dE/d ln V is −1.52 eV and dE/dP is 12.0 meV per GPa.", "The least direct gap changes by +38 meV when squeezed and by −40 meV when stretched, so its dE/d ln V is −1.94 eV and its dE/dP is 15.3 meV per GPa."]}, "run_times": {"this_property": ["r²SCAN relaxation in a fixed cell, 3 runs (4 atoms, 9×9×9 k-mesh, 1 step): 7 to 8 s each on 4 vCPUs (Intel Xeon), summing to 23 s.", "r²SCAN single point with band energies, 3 runs (4 atoms, bands at 35 k-points): from 5 s (6×6×6 k-mesh) to 5 s (5×5×5 k-mesh) on 4 vCPUs (Intel Xeon), summing to 15 s.", "Together these used 2.5 vCPU-minutes."]}}